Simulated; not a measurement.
{"formula": "YbIrGe", "space_group": "Pnma", "property": "optical response and colour of a metal", "method": {"name": "r²SCAN", "program": "dft", "known_error": "In our tests on 21 metals, its reflectance near 633 nm missed the measured one by 4 percentage points in the median, but by 19 to 28 in copper, TiN and AuAl₂, and in an earlier test by 38 in VN."}, "notes": ["The spectrum is that of independent particles, without local fields or spin–orbit coupling. The free electrons' damping isn't calculated, but taken as 0.1 eV. The transitions between bands are smeared by 0.1 eV, and their lifetimes, which would smooth peaks and dips, are left out.", "A reflectance is a flat surface's at normal incidence, and the colour is that of its mirror reflection in daylight. They and ε are means over polarisations. The film is free-standing and has that mean ε, and the sunlight is AM1.5G. The sphere is far smaller than the wavelength, and a value for a range is a mean over photon energy.", "These are the figures of the magnetic order that is given, and can change much with that order. The plasma energy and colour can be far off if the moments are false. Correlation, which makes the electrons of a narrow f band heavier, is left out, so the real plasma energies are probably lower. r²SCAN misplaces the f levels of Yb, so the transitions from or to them are unreliable.", "The lowest plasmon is taken as the first energy at which ε₁ rises through zero with an ε₂ under 2, or under 5 if that zero is sharp. The strongest peak of energy loss can lie far higher. Over 8 eV ε₁ often grazes zero, so the plasmon can be many eV wide, and another zero could have counted. Its energy hasn't been tested against measurement.", "The remaining notes are on the crystal's structure and ground state.", "r²SCAN binds trivalent Yb too weakly, by about 0.6 eV for each Yb atom beyond its usual error, and divalent YbCl₂ by 0.4, in our tests against measurement. It also puts Yb's filled 4f levels too high, which narrows the gap of a compound of divalent Yb or closes it."], "caution": "The crystal's structure or ground state is in some doubt; see the notes after the results.", "values": {"unscreened_plasma_energy_of_free_electrons_eV": 1.83, "least_unscreened_plasma_energy_over_polarisations_eV": 1.32, "polarisation_of_plasmon_and_onset": "along b", "lowest_plasmon_eV": 16.75, "interband_onset_eV": null, "reflectance_percent": {"450 nm": 41, "550 nm": 43, "633 nm": 47, "650 nm": 48}, "permittivity_at_633_nm": {"ε1": 2.0, "ε2": 15}, "interband_ε2": {"0.5 eV": 60, "0.75 eV": 34, "1 eV": 28, "1.25 eV": 23, "1.5 eV": 20, "2 eV": 15, "3 eV": 12, "5 eV": 8.3}, "colour_CIELAB": {"L*": 72, "a*": 3, "b*": 2, "C*": 4}, "sunlight_absorbed_by_an_opaque_piece_percent": 49, "daylight_through_a_10_nm_film_percent": 32, "width_of_hyperbolic_range_eV": 0.0, "absorption_of_a_small_sphere_in_water_um2_per_um3": {"400 to 700 nm": 16, "700 to 1350 nm": 6.0}, "mean_interband_ε2_from_800_to_2500_nm": 30}, "structure": {"cell": {"a": 6.958, "b": 4.288, "c": 7.381}, "sites": [["Yb", "4c", 0.0028, 0.25, 0.1857], ["Ir", "4c", 0.158, 0.25, 0.5643], ["Ge", "4c", 0.2973, 0.25, 0.8881]], "relaxed_in": "r²SCAN", "starting_structure": "a measured one from the Crystallography Open Database"}, "ground_state": {"method": "r²SCAN", "program": "dft", "energy_above_hull_meV_per_atom": 0, "magnetic_order": "antiferromagnetic", "kind_of_order_is_decided_in_this_method": false}, "notes_on_the_results": {"notes": ["The DFT code found the electrons' ground state again for the spectrum, with its own PAW datasets, at the structure that an earlier build had relaxed. Its warning of lost_moment is only that some moments ended smaller than they began. We checked that they keep the ground state's order, and roughly its sizes. The spectrum's ε₁ includes, at each photon energy, the part from the empty bands above those that are summed, and from the atoms' cores where their datasets allow that.", "The free electrons' plasma energy is 1.83 eV (1.3 along a, 2.4 along b and 1.5 along c). The plasmon is given for light polarised along b, where the crystal conducts best. That polarisation's ε₁ first rises through zero at 1.40 eV, but with an ε₂ of 18 that is too damped to count as a plasmon. The lowest zero that is sharp, or has little loss, is the plasmon at 16.75 eV.", "For light polarised along b, the ε₂ of the transitions between bands is already over 1 at 0.3 eV, the lowest energy that is looked at, so no onset is given. A clear window, in which it stays under 1 just above the plasmon, is looked for only where the plasmon lies under 5 eV.", "The absorption of a small sphere of it in water has no strong, clear peak between 0.5 and 5 eV, but rises to 52 μm² per μm³ by 5 eV. The sphere's plasmon needs ε₁ near −3.5 and a small ε₂.", "From 0.3 eV, the lowest energy that is looked at, to 1.93 eV, ε₁ is negative for one polarisation and positive for another, and that is the widest of several such stretches. But to count as hyperbolic it has to be larger in size than ε₂ in both, and no such range is 0.05 eV wide. Within that stretch it comes nearest at 0.70 eV, where ε is 15 + 24i along a, −23 + 38i along b and −4.5 + 53i along c.", "The remaining notes are on the crystal's structure and ground state.", "The magnetic order is undecided, since the lowest states are too close to rank with confidence. DFT often gives a metal weak moments that the real one lacks, so this one's may not be real.", "Spin–orbit coupling takes the ground state's largest spin moment from 0.38 to 0.26 μB."]}, "run_times": {"this_property": ["r²SCAN single point with independent-particle optics (12 atoms, 400 k-points, 107 empty bands, k·p interpolation between 200 of the k-points, spin-polarised): 6.2 min on 16 vCPUs (Intel Xeon)."]}}